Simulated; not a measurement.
{"formula": "KSnIO6", "space_group": "P312", "property": "Mössbauer parameters", "of": {"nucleus": "119Sn"}, "method": {"name": "r²SCAN", "program": "dft", "known_error": "In our tests its isomer shifts missed 27 measured ones by 0.12 mm/s on average, and its splittings were typically a quarter off, and too large for tin(II)."}, "notes": ["The parameters are for atoms at rest. Velocities are for the γ ray of 23.87 keV. The splitting has the sign of eQVzz, for the excited level's tabulated quadrupole moment Q of −132 mb (Stone, IAEA, INDC(NDS)-0833, 2021).", "The isomer shift is against CaSnO₃ or SnO₂, from the density at the nucleus by a straight line that is fitted to the measured shifts of 27 sites. How well it ranks similar crystals hasn't been tested.", "Spin–orbit coupling is left out, which can move the gradients at and beside Sn and I. In our tests it moved some heavy elements' by next to nothing, and Bi's in Bi₂Se₃ by over half.", "The remaining notes are on the crystal's structure and ground state.", "The gap in r²SCAN is typically 20 to 30% too narrow, by our tests."], "values": {"sites": {"Sn": {"isomer_shift_mm_per_s": 0.16, "quadrupole_splitting_mm_per_s": -0.58, "Vzz_1e21_V_per_m2": 6.98, "asymmetry": 0, "Vzz_axis": "along c"}}}, "structure": {"cell": {"a": 5.297, "c": 5.941}, "sites": [["K", "1a", 0, 0, 0], ["Sn", "1d", "1/3", "2/3", 0.5], ["I", "1f", "2/3", "1/3", 0.5], ["O", "6l", 0.3924, 0.0254, 0.6834]], "relaxed_in": "r²SCAN", "starting_structure": "a calculated one, made by putting other elements into a structure from the Materials Project or the Crystallography Open Database and relaxing it with the learned potential PET-OMat"}, "ground_state": {"method": "r²SCAN", "program": "dft", "energy_above_hull_meV_per_atom": 28, "magnetic_order": "none"}, "notes_on_the_results": {"notes": ["By Löwdin's projections, Sn's valence shell holds 0.83 s and 1.43 p electrons, of which the p orbital along the axis of Vzz holds 0.45 electrons, and the two across it 0.49 each on average. These counts move charge from anions to cations, so they compare only between sites with like neighbours, and to about 0.03 electron. In our tests an imbalance of under 0.2 electron followed the gradient poorly. In a few test crystals an s electron was worth about +3.6 mm/s of shift, and a p electron −0.4."]}, "run_times": {"this_property": ["r²SCAN single point with electric field gradients (9 atoms, 7×7×7 k-mesh): 18 s on 4 vCPUs (Intel Xeon).", "r²SCAN single point (9 atoms, 7×7×7 k-mesh): 17 s on 4 vCPUs (Intel Xeon).", "Together these used 2.3 vCPU-minutes."]}}